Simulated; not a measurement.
{"material": "amorphous Si₀.₉Hf₀.₁O₂ on InGaP₂", "family": "amorphous insulators on silicon, germanium and other cubic channels", "design": {"channel": "InGaP2", "host": "Si", "guest": "Hf", "share": 0.1, "nitrogen": 0}, "what": "one periodic stack of amorphous Si₀.₉Hf₀.₁O₂ and InGaP₂(001), with two interfaces", "formula": "Ga24Hf5In24O108P40Si43", "method": "A stack is periodic, with two abrupt interfaces on InGaP₂(001), and has no native oxide, interlayer, hydrogen or fixed charge. Both of the channel's faces end in Ga and In. The insulator has just enough extra anions to take the electrons of the faces' cut bonds. The channel is an unstrained, ordered cell of eight atoms, and not a random alloy. The insulator was melted and quenched between the faces by the learned potential PET-MAD, with every mass set to 25 u, under restraints that keep the channel whole, its back bonds free of anions, the anions apart and the film unpolarised. Then r²SCAN relaxed it for up to about eight steps at one k-point, with the channel's inner planes held, and lined up the two sides by the potentials at their atoms. The insulator's edges are medians over 6 cells of the glass alone, which PET-MAD quenched and r²SCAN relaxed. They are from PBE0 with 1/ε∞ of exact exchange, in one snapshot of PET-MAD's zero-point and 300 K vibrations. The channel's edges are HSE06's at r²SCAN's lattice, with the valence edge raised as spin–orbit coupling raises r²SCAN's. The code is our DFT code, but for the channel's lattice and spin–orbit shift and the glass's ε∞, which are VASP's.", "check_against_measurements": {"summary": "This method failed its check, against internal photoemission from one group on 12 channels and photoemission from seven groups on silicon. Between channels, a change in the insulator's conduction edge over the channel's valence edge was 0.68 eV off (root mean square), where 0.5 was allowed and predicting no change gives 0.70. A change of insulator was 0.69 eV off for electrons, against 0.64, and 0.87 for holes, against 0.92. Without silica, both were about twice as far off as predicting no change. Against internal photoemission, the conduction edges of insulators other than silica lay 0.5 eV too low on silicon, on average, and 0.5 eV too high on germanium. Barriers for holes were 0.7 eV too high on average, and Al₂O₃'s and HfO₂'s on silicon 0.9 to 2.3 eV too high. Nine of the alloy channels weren't compared, SiGe among them. The channel's gap, which the barrier for electrons subtracts, is unchecked, as are the density, the permittivity and the bonds.", "properties": {}}, "caveats": ["The potential feels no long-range field, and it sets where the ions near the interface end up, and so the interface's dipole. Melting eight pairs again in r²SCAN moved their mean barriers by up to 0.7 eV, and the standard errors leave that out.", "A stack has a gap if r²SCAN gives it over 0.3 eV at its one k-point. The others are averaged in, and the mean is unsound if they are the majority.", "By our own rule, a cell is partly crystallised if its cations' strongest Bragg peak is over half a perfect crystal's. Glassy ones have 0.15 to 0.4 of it, and some lie between.", "The hybrid's gaps of these glasses can miss those of real films by about 2 eV either way. Silica's is 9.9 eV against a measured 8.9 (Afanas'ev and Stesmans, 2000)."], "this_stack": {"electron_barrier_ev": 4.207, "hole_barrier_ev": 3.183, "r2scan_gap_at_one_k_point_ev": 1.694}, "mean_of_all_stacks": {"electron_barrier_ev": 3.768, "hole_barrier_ev": 3.623, "percent_with_a_gap": 100.0}, "partly_crystallised": false, "strongest_bragg_peak_of_the_cations": 0.225, "mean_atom_of_the_channel_faces": {"bonds_to_insulator_anions": 2.125, "bonds_to_insulator_cations": 0.062, "bonds_along_the_face": 0.0, "share_with_under_four_bonds": 0.125}, "largest_force_left_ev_angstrom": 0.161, "quench_ps": 13.8, "structure_from_learned_potential": {"lattice_angstrom": [[11.355, 0.0, 0.0], [0.0, 11.355, 0.0], [0.0, 0.0, 33.487]], "sites_fractional": [["Ga", 0.0053, 0.0235, 0.4236], ["In", 0.2385, 0.2459, 0.423], ["Ga", 0.0114, 0.5006, 0.4048], ["In", 0.2647, 0.7635, 0.4283], ["Ga", 0.4837, 0.9648, 0.4176], ["In", 0.7532, 0.2667, 0.429], ["Ga", 0.4744, 0.5038, 0.4208], ["In", 0.7456, 0.7361, 0.4383], ["P", 0.121, 0.3587, 0.3728], ["P", 0.3876, 0.1215, 0.3849], ["P", 0.1168, 0.8797, 0.3871], ["P", 0.3835, 0.6408, 0.378], ["P", 0.6048, 0.3736, 0.3838], ["P", 0.8807, 0.1363, 0.3824], ["P", 0.6262, 0.8603, 0.3841], ["P", 0.8838, 0.644, 0.3795], ["Ga", 0.9937, 0.2461, 0.3359], ["In", 0.2489, 0.9983, 0.34], ["Ga", 0.0026, 0.7553, 0.3387], ["In", 0.2551, 0.5041, 0.3381], ["Ga", 0.5014, 0.2482, 0.3395], ["In", 0.7495, 0.9999, 0.341], ["Ga", 0.505, 0.7524, 0.3374], ["In", 0.7506, 0.5033, 0.3412], ["P", 0.1144, 0.125, 0.2967], ["P", 0.3856, 0.375, 0.2967], ["P", 0.1144, 0.625, 0.2967], ["P", 0.3856, 0.875, 0.2967], ["P", 0.6144, 0.125, 0.2967], ["P", 0.8856, 0.375, 0.2967], ["P", 0.6144, 0.625, 0.2967], ["P", 0.8856, 0.875, 0.2967], ["Ga", 0.0, 0.0, 0.2543], ["In", 0.25, 0.25, 0.2543], ["Ga", 0.0, 0.5, 0.2543], ["In", 0.25, 0.75, 0.2543], ["Ga", 0.5, 0.0, 0.2543], ["In", 0.75, 0.25, 0.2543], ["Ga", 0.5, 0.5, 0.2543], ["In", 0.75, 0.75, 0.2543], ["P", 0.1144, 0.375, 0.2119], ["P", 0.3856, 0.125, 0.2119], ["P", 0.1144, 0.875, 0.2119], ["P", 0.3856, 0.625, 0.2119], ["P", 0.6144, 0.375, 0.2119], ["P", 0.8856, 0.125, 0.2119], ["P", 0.6144, 0.875, 0.2119], ["P", 0.8856, 0.625, 0.2119], ["Ga", 0.0, 0.25, 0.1695], ["In", 0.25, 0.0, 0.1695], ["Ga", 0.0, 0.75, 0.1695], ["In", 0.25, 0.5, 0.1695], ["Ga", 0.5, 0.25, 0.1695], ["In", 0.75, 0.0, 0.1695], ["Ga", 0.5, 0.75, 0.1695], ["In", 0.75, 0.5, 0.1695], ["P", 0.1144, 0.125, 0.1272], ["P", 0.3856, 0.375, 0.1272], ["P", 0.1144, 0.625, 0.1272], ["P", 0.3856, 0.875, 0.1272], ["P", 0.6144, 0.125, 0.1272], ["P", 0.8856, 0.375, 0.1272], ["P", 0.6144, 0.625, 0.1272], ["P", 0.8856, 0.875, 0.1272], ["Ga", 0.9985, 0.0051, 0.0857], ["In", 0.249, 0.2528, 0.0836], ["Ga", 0.0083, 0.4903, 0.0853], ["In", 0.2486, 0.7508, 0.0851], ["Ga", 0.5098, 0.9895, 0.086], ["In", 0.7509, 0.2528, 0.084], ["Ga", 0.5, 0.4976, 0.0842], ["In", 0.7564, 0.7451, 0.0834], ["P", 0.1099, 0.3662, 0.039], ["P", 0.4016, 0.1263, 0.0479], ["P", 0.1255, 0.8957, 0.0451], ["P", 0.3724, 0.6119, 0.043], ["P", 0.6294, 0.394, 0.0375], ["P", 0.8778, 0.1175, 0.0412], ["P", 0.612, 0.8582, 0.0406], ["P", 0.9106, 0.6266, 0.0439], ["Ga", 0.9709, 0.2454, 0.9955], ["In", 0.2937, 0.9838, 0.0048], ["Ga", 0.0181, 0.7717, 0.005], ["In", 0.2125, 0.5319, 0.9972], ["Ga", 0.5487, 0.2195, 0.0124], ["In", 0.736, 0.9964, 0.9986], ["Ga", 0.4756, 0.7379, 0.9998], ["In", 0.7857, 0.5142, 0.9954], ["Si", 0.1469, 0.4106, 0.6321], ["O", 0.6785, 0.8878, 0.8609], ["O", 0.644, 0.1427, 0.9807], ["O", 0.3091, 0.6974, 0.9137], ["O", 0.2293, 0.796, 0.6141], ["O", 0.1846, 0.901, 0.9251], ["Si", 0.6706, 0.8053, 0.7014], ["O", 0.3367, 0.2199, 0.6573], ["O", 0.6751, 0.3775, 0.7403], ["Si", 0.2345, 0.6827, 0.7481], ["O", 0.2744, 0.205, 0.4849], ["O", 0.5208, 0.5827, 0.7919], ["O", 0.0383, 0.9515, 0.7254], ["O", 0.9543, 0.1454, 0.8631], ["O", 0.4547, 0.215, 0.8582], ["O", 0.5114, 0.2081, 0.4902], ["Si", 0.4526, 0.6907, 0.9135], ["Si", 0.9279, 0.3099, 0.6093], ["O", 0.3801, 0.4016, 0.7087], ["O", 0.8058, 0.8506, 0.6084], ["Si", 0.2836, 0.0865, 0.656], ["Si", 0.0188, 0.1875, 0.9044], ["O", 0.6324, 0.7722, 0.6569], ["O", 0.7282, 0.4212, 0.4809], ["O", 0.2851, 0.0912, 0.9574], ["O", 0.0183, 0.3308, 0.901], ["O", 0.851, 0.687, 0.7783], ["O", 0.1517, 0.7263, 0.7844], ["O", 0.1449, 0.0738, 0.6655], ["Si", 0.6367, 0.0183, 0.7456], ["Si", 0.8022, 0.4313, 0.7464], ["O", 0.4988, 0.4451, 0.4767], ["O", 0.7975, 0.5469, 0.7165], ["Si", 0.6192, 0.5169, 0.4858], ["Si", 0.2649, 0.4812, 0.7008], ["O", 0.3191, 0.4243, 0.4339], ["Si", 0.4634, 0.0781, 0.8696], ["Si", 0.824, 0.5934, 0.8149], ["O", 0.1264, 0.2962, 0.7552], ["O", 0.6221, 0.5677, 0.5299], ["O", 0.1488, 0.0424, 0.5293], ["O", 0.8698, 0.7598, 0.9042], ["O", 0.5928, 0.7341, 0.7339], ["O", 0.3109, 0.166, 0.7531], ["O", 0.7098, 0.89, 0.94], ["O", 0.0721, 0.5367, 0.6307], ["Si", 0.8066, 0.145, 0.5501], ["O", 0.6896, 0.149, 0.743], ["O", 0.9463, 0.5495, 0.9187], ["O", 0.3102, 0.8802, 0.5323], ["Si", 0.0237, 0.1149, 0.8215], ["O", 0.4455, 0.5739, 0.5807], ["O", 0.8446, 0.623, 0.4727], ["O", 0.8805, 0.417, 0.4279], ["O", 0.372, 0.7138, 0.7545], ["Si", 0.503, 0.7086, 0.7704], ["O", 0.9367, 0.9771, 0.6564], ["O", 0.3206, 0.3316, 0.8068], ["O", 0.2868, 0.5839, 0.6683], ["O", 0.4956, 0.0216, 0.7504], ["O", 0.951, 0.1755, 0.7847], ["Si", 0.3582, 0.0366, 0.7402], ["O", 0.7196, 0.8506, 0.485], ["O", 0.9185, 0.3912, 0.971], ["O", 0.5184, 0.9844, 0.5152], ["O", 0.432, 0.3515, 0.5608], ["Si", 0.5615, 0.5545, 0.8374], ["Si", 0.9636, 0.3318, 0.5268], ["O", 0.4856, 0.7454, 0.5204], ["O", 0.8256, 0.4675, 0.7924], ["Hf", 0.1202, 0.8931, 0.772], ["O", 0.6968, 0.0801, 0.4734], ["Si", 0.0242, 0.0393, 0.688], ["Si", 0.9948, 0.2451, 0.7449], ["O", 0.1434, 0.1231, 0.8991], ["O", 0.8569, 0.2392, 0.5165], ["O", 0.037, 0.9747, 0.8154], ["Si", 0.2397, 0.5181, 0.4644], ["Si", 0.4298, 0.8721, 0.5085], ["Si", 0.4567, 0.308, 0.8212], ["O", 0.8622, 0.1872, 0.5931], ["O", 0.5339, 0.246, 0.6984], ["O", 0.2214, 0.5415, 0.7418], ["O", 0.8913, 0.8418, 0.9791], ["O", 0.2611, 0.4304, 0.604], ["Si", 0.7942, 0.9693, 0.4874], ["Si", 0.7117, 0.7464, 0.6175], ["Si", 0.186, 0.7582, 0.9258], ["Si", 0.4026, 0.4432, 0.5967], ["O", 0.933, 0.3905, 0.569], ["O", 0.8717, 0.3899, 0.644], ["Hf", 0.2035, 0.9343, 0.5766], ["Si", 0.8717, 0.6677, 0.731], ["O", 0.7002, 0.5968, 0.8392], ["Si", 0.9419, 0.8731, 0.6224], ["Si", 0.9628, 0.6612, 0.889], ["O", 0.31, 0.641, 0.4687], ["Si", 0.4311, 0.3141, 0.6743], ["O", 0.5313, 0.4157, 0.8402], ["O", 0.9898, 0.6308, 0.7077], ["O", 0.1937, 0.7663, 0.7106], ["O", 0.5238, 0.2604, 0.7818], ["O", 0.2984, 0.0385, 0.6111], ["Si", 0.8572, 0.486, 0.4707], ["O", 0.6094, 0.6027, 0.4464], ["Si", 0.5905, 0.1064, 0.5083], ["O", 0.6167, 0.7376, 0.5823], ["Si", 0.1468, 0.1492, 0.5003], ["O", 0.0688, 0.2961, 0.619], ["Si", 0.6134, 0.9121, 0.9035], ["O", 0.5305, 0.7989, 0.8064], ["O", 0.6627, 0.1481, 0.5483], ["O", 0.1173, 0.5526, 0.4421], ["O", 0.6651, 0.9459, 0.7059], ["O", 0.4977, 0.6403, 0.956], ["Si", 0.013, 0.4332, 0.9343], ["O", 0.6908, 0.9526, 0.7847], ["O", 0.1703, 0.393, 0.6795], ["O", 0.8089, 0.7732, 0.7074], ["O", 0.9788, 0.1636, 0.7058], ["O", 0.5083, 0.0124, 0.8298], ["O", 0.3485, 0.0162, 0.6923], ["O", 0.5622, 0.0454, 0.9039], ["O", 0.9874, 0.746, 0.6407], ["O", 0.0307, 0.915, 0.5881], ["Si", 0.8052, 0.7768, 0.9466], ["Hf", 0.1624, 0.7036, 0.6554], ["Si", 0.6041, 0.9119, 0.8202], ["O", 0.9125, 0.3549, 0.7334], ["O", 0.28, 0.9491, 0.7668], ["O", 0.9011, 0.9554, 0.4564], ["O", 0.9702, 0.1577, 0.9492], ["O", 0.1453, 0.4575, 0.9481], ["Hf", 0.909, 0.5605, 0.6555], ["O", 0.4941, 0.6144, 0.8748], ["O", 0.2485, 0.4453, 0.5051], ["O", 0.9647, 0.4413, 0.4972], ["Si", 0.2393, 0.0336, 0.9169], ["O", 0.135, 0.7072, 0.97], ["O", 0.0935, 0.7134, 0.8919], ["Si", 0.5354, 0.6571, 0.5547], ["O", 0.4038, 0.8815, 0.4575], ["O", 0.0975, 0.1282, 0.4532], ["Si", 0.23, 0.2425, 0.7837], ["O", 0.7806, 0.6235, 0.6241], ["O", 0.506, 0.8221, 0.9072], ["O", 0.4708, 0.3967, 0.6367], ["O", 0.1587, 0.1679, 0.8174], ["Hf", 0.3881, 0.3327, 0.5062], ["O", 0.3721, 0.8427, 0.9819], ["O", 0.0832, 0.2598, 0.522], ["O", 0.9312, 0.6172, 0.8449], ["O", 0.3394, 0.0231, 0.8827], ["O", 0.8389, 0.0156, 0.5315], ["Si", 0.5997, 0.2594, 0.7412], ["O", 0.7436, 0.6598, 0.9622]]}, "structure_after_r2scan": {"lattice_angstrom": [[11.355, 0.0, 0.0], [0.0, 11.355, 0.0], [0.0, 0.0, 33.487]], "sites_fractional": [["Ga", 0.9985, 0.0211, 0.4232], ["In", 0.2355, 0.241, 0.4236], ["Ga", 0.0062, 0.4981, 0.4057], ["In", 0.2635, 0.7621, 0.4288], ["Ga", 0.4829, 0.964, 0.418], ["In", 0.749, 0.2644, 0.4296], ["Ga", 0.4687, 0.5024, 0.4215], ["In", 0.7397, 0.7343, 0.4374], ["P", 0.1168, 0.3568, 0.3736], ["P", 0.3867, 0.1204, 0.3851], ["P", 0.1133, 0.8773, 0.3875], ["P", 0.3803, 0.6397, 0.3778], ["P", 0.6013, 0.3723, 0.3844], ["P", 0.8766, 0.1364, 0.3821], ["P", 0.6228, 0.8585, 0.3833], ["P", 0.8817, 0.6433, 0.3796], ["Ga", 0.9918, 0.2446, 0.3359], ["In", 0.2474, 0.9964, 0.3406], ["Ga", 0.0014, 0.7541, 0.3387], ["In", 0.2517, 0.5013, 0.3385], ["Ga", 0.5, 0.2473, 0.3395], ["In", 0.7477, 0.9983, 0.3409], ["Ga", 0.5025, 0.7507, 0.3372], ["In", 0.7484, 0.5008, 0.3419], ["P", 0.1144, 0.125, 0.2967], ["P", 0.3856, 0.375, 0.2967], ["P", 0.1144, 0.625, 0.2967], ["P", 0.3856, 0.875, 0.2967], ["P", 0.6144, 0.125, 0.2967], ["P", 0.8856, 0.375, 0.2967], ["P", 0.6144, 0.625, 0.2967], ["P", 0.8856, 0.875, 0.2967], ["Ga", 0.0, 0.0, 0.2543], ["In", 0.25, 0.25, 0.2543], ["Ga", 0.0, 0.5, 0.2543], ["In", 0.25, 0.75, 0.2543], ["Ga", 0.5, 0.0, 0.2543], ["In", 0.75, 0.25, 0.2543], ["Ga", 0.5, 0.5, 0.2543], ["In", 0.75, 0.75, 0.2543], ["P", 0.1144, 0.375, 0.2119], ["P", 0.3856, 0.125, 0.2119], ["P", 0.1144, 0.875, 0.2119], ["P", 0.3856, 0.625, 0.2119], ["P", 0.6144, 0.375, 0.2119], ["P", 0.8856, 0.125, 0.2119], ["P", 0.6144, 0.875, 0.2119], ["P", 0.8856, 0.625, 0.2119], ["Ga", 0.0, 0.25, 0.1695], ["In", 0.25, 0.0, 0.1695], ["Ga", 0.0, 0.75, 0.1695], ["In", 0.25, 0.5, 0.1695], ["Ga", 0.5, 0.25, 0.1695], ["In", 0.75, 0.0, 0.1695], ["Ga", 0.5, 0.75, 0.1695], ["In", 0.75, 0.5, 0.1695], ["P", 0.1144, 0.125, 0.1272], ["P", 0.3856, 0.375, 0.1272], ["P", 0.1144, 0.625, 0.1272], ["P", 0.3856, 0.875, 0.1272], ["P", 0.6144, 0.125, 0.1272], ["P", 0.8856, 0.375, 0.1272], ["P", 0.6144, 0.625, 0.1272], ["P", 0.8856, 0.875, 0.1272], ["Ga", 0.9966, 0.0059, 0.0864], ["In", 0.2473, 0.2548, 0.0836], ["Ga", 0.0065, 0.4922, 0.0848], ["In", 0.2467, 0.7524, 0.0846], ["Ga", 0.5078, 0.9909, 0.0854], ["In", 0.7484, 0.255, 0.0841], ["Ga", 0.4969, 0.4996, 0.0842], ["In", 0.7517, 0.7488, 0.0832], ["P", 0.1076, 0.367, 0.0386], ["P", 0.3988, 0.1283, 0.0474], ["P", 0.119, 0.8959, 0.0452], ["P", 0.3679, 0.6117, 0.0424], ["P", 0.6256, 0.3958, 0.038], ["P", 0.8763, 0.1181, 0.0425], ["P", 0.6066, 0.86, 0.0397], ["P", 0.9048, 0.6284, 0.0441], ["Ga", 0.9657, 0.2465, 0.9965], ["In", 0.2848, 0.9887, 0.0052], ["Ga", 0.0042, 0.7757, 0.0052], ["In", 0.204, 0.5366, 0.9966], ["Ga", 0.5466, 0.2221, 0.0122], ["In", 0.7348, 0.9995, 0.9992], ["Ga", 0.4664, 0.7395, 0.9985], ["In", 0.7782, 0.5177, 0.9955], ["Si", 0.1356, 0.4015, 0.6296], ["O", 0.6526, 0.8885, 0.8613], ["O", 0.6455, 0.1469, 0.9816], ["O", 0.2868, 0.7039, 0.913], ["O", 0.2251, 0.7798, 0.6013], ["O", 0.1587, 0.9035, 0.9258], ["Si", 0.6516, 0.812, 0.7028], ["O", 0.3238, 0.2123, 0.6577], ["O", 0.6388, 0.3822, 0.7483], ["Si", 0.2096, 0.6928, 0.7391], ["O", 0.2665, 0.1982, 0.4862], ["O", 0.4874, 0.5907, 0.7903], ["O", 0.0389, 0.961, 0.7302], ["O", 0.9245, 0.1537, 0.8646], ["O", 0.4254, 0.2183, 0.8601], ["O", 0.5024, 0.2046, 0.4867], ["Si", 0.4301, 0.6943, 0.9126], ["Si", 0.9153, 0.3057, 0.6083], ["O", 0.363, 0.3983, 0.708], ["O", 0.7953, 0.8449, 0.6103], ["Si", 0.2627, 0.0825, 0.6576], ["Si", 0.9963, 0.1917, 0.9048], ["O", 0.6155, 0.7809, 0.658], ["O", 0.7217, 0.4243, 0.4824], ["O", 0.2485, 0.0963, 0.9593], ["O", 0.0025, 0.3351, 0.9022], ["O", 0.8269, 0.6835, 0.7802], ["O", 0.1203, 0.7354, 0.7741], ["O", 0.1237, 0.0847, 0.6675], ["Si", 0.6142, 0.0224, 0.7473], ["Si", 0.7702, 0.4293, 0.7492], ["O", 0.4926, 0.4422, 0.4772], ["O", 0.7608, 0.5456, 0.7208], ["Si", 0.6105, 0.5172, 0.4865], ["Si", 0.2518, 0.4802, 0.6972], ["O", 0.3139, 0.4207, 0.4338], ["Si", 0.4395, 0.0816, 0.8715], ["Si", 0.7984, 0.5889, 0.8159], ["O", 0.0876, 0.2915, 0.7559], ["O", 0.6105, 0.5698, 0.5303], ["O", 0.1244, 0.0397, 0.5284], ["O", 0.8467, 0.7594, 0.9055], ["O", 0.5686, 0.7443, 0.7346], ["O", 0.2769, 0.1636, 0.7513], ["O", 0.69, 0.8933, 0.9403], ["O", 0.0627, 0.5287, 0.6271], ["Si", 0.7967, 0.1435, 0.5483], ["O", 0.6653, 0.154, 0.7481], ["O", 0.9282, 0.5526, 0.9223], ["O", 0.2997, 0.8951, 0.528], ["Si", 0.9845, 0.1104, 0.8227], ["O", 0.4332, 0.567, 0.5806], ["O", 0.8409, 0.6244, 0.4719], ["O", 0.872, 0.417, 0.4281], ["O", 0.3446, 0.7263, 0.7505], ["Si", 0.4729, 0.7177, 0.7691], ["O", 0.9289, 0.9582, 0.6613], ["O", 0.2805, 0.3216, 0.8082], ["O", 0.2813, 0.573, 0.662], ["O", 0.4725, 0.0265, 0.7506], ["O", 0.9123, 0.1704, 0.7859], ["Si", 0.3335, 0.0347, 0.7417], ["O", 0.7094, 0.8484, 0.4837], ["O", 0.9118, 0.3934, 0.9736], ["O", 0.5148, 0.9832, 0.5146], ["O", 0.4277, 0.3443, 0.5603], ["Si", 0.529, 0.5569, 0.8352], ["Si", 0.9548, 0.3302, 0.5259], ["O", 0.4702, 0.7468, 0.5233], ["O", 0.8091, 0.4621, 0.7945], ["Hf", 0.1007, 0.9046, 0.7794], ["O", 0.6892, 0.0774, 0.4713], ["Si", 0.0092, 0.0366, 0.6906], ["Si", 0.9562, 0.2385, 0.7456], ["O", 0.1186, 0.1237, 0.8973], ["O", 0.8507, 0.2353, 0.5143], ["O", 0.9916, 0.9687, 0.8205], ["Si", 0.2351, 0.5146, 0.4643], ["Si", 0.4231, 0.8737, 0.5081], ["Si", 0.4189, 0.3067, 0.8217], ["O", 0.8494, 0.1837, 0.5917], ["O", 0.518, 0.2442, 0.7], ["O", 0.2037, 0.5495, 0.7358], ["O", 0.8749, 0.8471, 0.9794], ["O", 0.2506, 0.4166, 0.6014], ["Si", 0.7853, 0.966, 0.4862], ["Si", 0.6967, 0.7452, 0.6201], ["Si", 0.1628, 0.7611, 0.9253], ["Si", 0.3927, 0.4348, 0.5961], ["O", 0.9198, 0.3865, 0.568], ["O", 0.8627, 0.3862, 0.6433], ["Hf", 0.1889, 0.9328, 0.574], ["Si", 0.8424, 0.6615, 0.7324], ["O", 0.6699, 0.5907, 0.8374], ["Si", 0.9317, 0.8644, 0.6243], ["Si", 0.9388, 0.6604, 0.8905], ["O", 0.3074, 0.6365, 0.4683], ["Si", 0.4161, 0.3087, 0.6745], ["O", 0.4892, 0.4205, 0.8383], ["O", 0.9588, 0.6195, 0.7089], ["O", 0.1792, 0.7598, 0.6976], ["O", 0.4845, 0.2554, 0.7828], ["O", 0.2745, 0.0286, 0.6133], ["Si", 0.8497, 0.487, 0.4709], ["O", 0.6017, 0.6021, 0.447], ["Si", 0.5829, 0.1058, 0.5059], ["O", 0.6032, 0.733, 0.5844], ["Si", 0.1352, 0.1472, 0.4997], ["O", 0.0564, 0.2883, 0.6168], ["Si", 0.5921, 0.9155, 0.9042], ["O", 0.4975, 0.8049, 0.8065], ["O", 0.6534, 0.1513, 0.5455], ["O", 0.1123, 0.5498, 0.4428], ["O", 0.6491, 0.9531, 0.7075], ["O", 0.4747, 0.6397, 0.9545], ["Si", 0.0006, 0.4364, 0.9357], ["O", 0.6648, 0.9532, 0.7861], ["O", 0.1568, 0.3891, 0.6774], ["O", 0.7876, 0.7736, 0.71], ["O", 0.945, 0.1541, 0.707], ["O", 0.4831, 0.0168, 0.8316], ["O", 0.3214, 0.0078, 0.6942], ["O", 0.5405, 0.0491, 0.9053], ["O", 0.9801, 0.7331, 0.6385], ["O", 0.0201, 0.9133, 0.5909], ["Si", 0.7847, 0.7816, 0.9479], ["Hf", 0.1607, 0.6909, 0.6438], ["Si", 0.576, 0.914, 0.821], ["O", 0.8706, 0.3447, 0.7329], ["O", 0.2642, 0.9488, 0.7718], ["O", 0.8927, 0.9527, 0.4555], ["O", 0.9517, 0.1609, 0.9499], ["O", 0.1338, 0.4631, 0.9477], ["Hf", 0.9007, 0.558, 0.6548], ["O", 0.468, 0.6205, 0.8733], ["O", 0.244, 0.4415, 0.5052], ["O", 0.9574, 0.4411, 0.497], ["Si", 0.2118, 0.0368, 0.9179], ["O", 0.1181, 0.7097, 0.9699], ["O", 0.0695, 0.7146, 0.8918], ["Si", 0.5223, 0.6551, 0.556], ["O", 0.404, 0.8771, 0.4568], ["O", 0.0894, 0.1282, 0.4523], ["Si", 0.1935, 0.2346, 0.7826], ["O", 0.7625, 0.6222, 0.629], ["O", 0.4851, 0.8255, 0.9088], ["O", 0.4582, 0.3886, 0.6365], ["O", 0.1239, 0.1486, 0.814], ["Hf", 0.3812, 0.3282, 0.506], ["O", 0.3613, 0.8461, 0.9831], ["O", 0.0759, 0.2608, 0.5211], ["O", 0.9016, 0.611, 0.8478], ["O", 0.3177, 0.0244, 0.8861], ["O", 0.8265, 0.0127, 0.5304], ["Si", 0.5709, 0.2602, 0.7447], ["O", 0.7234, 0.6672, 0.966]]}, "definitions": "The barrier for holes is the channel's valence edge less the insulator's, and that for electrons is the insulator's conduction edge less the channel's. By our own rule, the glass's valence edge passes over one filled level for every 20 anions, which in oxides usually puts it 0.2 to 0.7 eV under the highest, and with nitrogen can put it further. Its conduction edge passes over up to as many empty levels that are spread over fewer than ten atoms.", "run_times": ["r²SCAN and HSE06 on the channel's crystal in our DFT code (8 atoms): 85 s on 16 vCPUs (Intel Xeon).", "melt, quench and vibrations of the glass with PET-MAD, 6 runs (114 atoms): 2,569 to 2,647 s each on 4 vCPUs (AMD EPYC).", "r²SCAN relaxation of the glass in our DFT code, 6 runs (114 atoms): 123 to 323 s each on 16 vCPUs (AMD EPYC, Intel Xeon).", "levels of the glass in our DFT code, once with HSE06 and twice with dielectric-dependent PBE0, 6 runs (114 atoms): 223 to 369 s each on 16 vCPUs (AMD EPYC, Intel Xeon).", "melt and quench of the insulator on the channel with PET-MAD, 10 runs (244 atoms): 662 to 1,452 s each on 16 vCPUs (AMD EPYC, Intel Xeon).", "r²SCAN relaxation of the stack in our DFT code, 10 runs (244 atoms): 157 to 298 s each on 16 vCPUs (AMD EPYC)."]}